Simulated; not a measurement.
{"series": "Capture at the levels of N_O in hafnon, HfSiO₄", "what_changes": "the charge", "about": "These values are gathered from the members' own records, and the series may have further members that aren't given here. A pair of members is compared in the methods that have both. The methods disagree on it if two put it in opposite orders, each by more than any stated margin, and it's otherwise too close to tell if one is within that margin. Signs are counted likewise. A percentage is null where the mean size is within the margin. Agreement between methods doesn't show that they're right.", "quantities": [{"quantity": "the level above the valence band, in eV", "methods_and_checks": ["DFT, in supercells of 120 to 224 sites, with the screened hybrid HSE06, r²SCAN with 1/ε∞ of exact exchange (DD-r²SCAN), the middle-range hybrid HISS and plain r²SCAN. Each has its own band edges and its own curves, along the line between the two charges' minima. A small v is a vacancy. HSE06's levels passed their lab check, missing 55 measured ones, mostly in Si, Ge and GaN, by 0.13 eV on average (10% of the gap), while HISS's and r²SCAN's failed it. HSE06's differences within a host missed by 0.14 eV, nearly their own mean size, its only three in oxides were about 0.4 eV too shallow, and no gate oxide or silicon nitride was checked."], "members": [{"member": "(+4/+3)", "note": "+3 is never the stable charge. Its own record has further notes. In N_O(+4), N has left its site. Its +4 is a form that was reached from a neighbouring charge, 1.59 eV (22% of the gap) under the search's, and other members may have such a form uncounted. The search for starts, in HSE06 or r²SCAN, met a state well under its own lowest N_O(+4), at this charge or another, in which the host had rearranged further or another defect had formed. That state wasn't taken as a start. The search for starts, in HSE06 or r²SCAN, met a state well under its own lowest N_O(+3), at this charge or another, in which the host had rearranged further or another defect had formed. That state wasn't taken as a start.", "HSE06": 2.87, "DD-r²SCAN": 3.44, "HISS": 3.41, "r²SCAN": 1.97}, {"member": "(+1/0)", "note": "+1 is never the stable charge. Its own record has further notes. The search for starts, in HSE06 or r²SCAN, met a state well under its own lowest N_O(+1), at this charge or another, in which the host had rearranged further or another defect had formed. That state wasn't taken as a start.", "HSE06": 1.4, "DD-r²SCAN": 1.83, "HISS": 1.86, "r²SCAN": 0.36}, {"member": "(0/-1)", "HSE06": 2.61, "DD-r²SCAN": 3.48, "HISS": 3.36, "r²SCAN": 1.81}], "agreement": {"margin": 0.03, "all methods": {"on_each_member's_sign": {"disagree": 0}, "on_each_pair's_order": {"agree": 2}}, "DD-r²SCAN against HSE06": {"on_each_member's_sign": {"disagree": 0}, "on_each_pair's_order": {"agree": 2}, "mean_difference": 0.623, "mean_absolute_difference_as_percent_of_the_mean_size": 27.2, "mean_absolute_difference_in_changes_between_members_as_percent_of_their_mean_size": 29.9}, "HISS against HSE06": {"on_each_member's_sign": {"disagree": 0}, "on_each_pair's_order": {"disagree": 0}, "mean_difference": 0.583, "mean_absolute_difference_as_percent_of_the_mean_size": 25.4, "mean_absolute_difference_in_changes_between_members_as_percent_of_their_mean_size": 19.7}, "r²SCAN against HSE06": {"on_each_member's_sign": {"disagree": 0}, "on_each_pair's_order": {"disagree": 0}, "mean_difference": -0.913, "mean_absolute_difference_as_percent_of_the_mean_size": 39.8, "mean_absolute_difference_in_changes_between_members_as_percent_of_their_mean_size": 16.3}}}, {"quantity": "the mean of the two charges' relaxation energies, in eV", "methods_and_checks": ["DFT, in supercells of 120 to 224 sites, with the screened hybrid HSE06, r²SCAN with 1/ε∞ of exact exchange (DD-r²SCAN), the middle-range hybrid HISS and plain r²SCAN. Each has its own band edges and its own curves, along the line between the two charges' minima. A small v is a vacancy. These missed their lab check: 20 in HSE06, mostly in GaN, were too large by 0.17 eV on average (53% of their mean), as an offset and not a factor, though changes within a host were good to 28%."], "members": [{"member": "(+4/+3)", "note": "+3 is never the stable charge. Its own record has further notes. In N_O(+4), N has left its site. Its +4 is a form that was reached from a neighbouring charge, 1.59 eV (22% of the gap) under the search's, and other members may have such a form uncounted. HSE06's, DD-r²SCAN's, HISS's and r²SCAN's rest on an extended curve."}, {"member": "(+1/0)", "note": "+1 is never the stable charge. Its own record has further notes.", "HSE06": 3.49, "DD-r²SCAN": 3.77, "HISS": 3.96, "r²SCAN": 2.94}, {"member": "(0/-1)", "HSE06": 1.25, "DD-r²SCAN": 1.33, "HISS": 1.35, "r²SCAN": 1.16}]}, {"quantity": "the classical barrier to capturing an electron, in eV, where the level is in the gap and the curves give one under 2.5", "methods_and_checks": ["DFT, in supercells of 120 to 224 sites, with the screened hybrid HSE06, r²SCAN with 1/ε∞ of exact exchange (DD-r²SCAN), the middle-range hybrid HISS and plain r²SCAN. Each has its own band edges and its own curves, along the line between the two charges' minima. A small v is a vacancy. These missed their lab check: half of 16 in HSE06 were 0.12 to 2.3 eV where the measured activation energy is under 0.09, so a high one doesn't show that the real capture is slow."], "members": [{"member": "(+4/+3)", "note": "+3 is never the stable charge. Its own record has further notes. In N_O(+4), N has left its site. Its +4 is a form that was reached from a neighbouring charge, 1.59 eV (22% of the gap) under the search's, and other members may have such a form uncounted. HSE06's is over 2.5."}, {"member": "(+1/0)", "note": "+1 is never the stable charge. Its own record has further notes. HSE06's is 0.1 to 0.2, by where the extension begins. DD-r²SCAN's and r²SCAN's rest on an extended curve."}, {"member": "(0/-1)", "note": "HSE06's is over 2.5."}]}, {"quantity": "the classical barrier to capturing a hole, in eV, where the level is in the gap and the curves give one under 2.5", "methods_and_checks": ["DFT, in supercells of 120 to 224 sites, with the screened hybrid HSE06, r²SCAN with 1/ε∞ of exact exchange (DD-r²SCAN), the middle-range hybrid HISS and plain r²SCAN. Each has its own band edges and its own curves, along the line between the two charges' minima. A small v is a vacancy. These missed their lab check: half of 16 in HSE06 were 0.12 to 2.3 eV where the measured activation energy is under 0.09, so a high one doesn't show that the real capture is slow."], "members": [{"member": "(+4/+3)", "note": "+3 is never the stable charge. Its own record has further notes. In N_O(+4), N has left its site. Its +4 is a form that was reached from a neighbouring charge, 1.59 eV (22% of the gap) under the search's, and other members may have such a form uncounted. DD-r²SCAN's and r²SCAN's rest on an extended curve."}, {"member": "(+1/0)", "note": "+1 is never the stable charge. Its own record has further notes."}, {"member": "(0/-1)", "note": "HSE06's, DD-r²SCAN's and r²SCAN's rest on an extended curve."}]}]}